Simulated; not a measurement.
{"formula": "C13H9BF2N2S", "space_group": "Cc", "property": "band gap under pressure", "method": {"name": "r²SCAN+rVV10, from cells of slightly less and more volume with the shape and atoms relaxed, at 0 K", "program": "dft", "known_error": "In our tests of r²SCAN on nine mostly stiff crystals without moments, the gap's dE/d ln V was on average 1.0 eV from the measured one and its dE/dP 7 meV per GPa, though a soft crystal's error per GPa can be many times that."}, "notes": ["Its molecules, chains or layers are only weakly bound to one another, so the modulus, and any slope per GPa, is rough."], "caution": "Some of these results are doubtful; see the notes after them.", "structure": {"cell": {"a": 16.335, "b": 10.049, "c": 7.445, "beta": 110.05}, "sites": [["C", "4a", 0, 0.0235, 0], ["C", "4a", 0.0471, 0.1331, 0.0813], ["C", "4a", 0.13, 0.432, 0.5326], ["C", "4a", 0.1443, 0.4313, 0.0237], ["C", "4a", 0.2274, 0.4057, 0.1511], ["C", "4a", 0.2622, 0.4719, 0.7374], ["C", "4a", 0.3309, 0.0931, 0.9548], ["C", "4a", 0.3433, 0.4393, 0.8741], ["C", "4a", 0.361, 0.3065, 0.9354], ["C", "4a", 0.3891, 0.333, 0.5062], ["C", "4a", 0.4117, 0.117, 0.0972], ["C", "4a", 0.4084, 0.4585, 0.456], ["C", "4a", 0.4308, 0.2509, 0.0861], ["H", "4a", 0.0294, 0.0656, 0.4681], ["H", "4a", 0.0737, 0.3732, 0.4549], ["H", "4a", 0.1167, 0.1469, 0.1273], ["H", "4a", 0.1004, 0.361, 0.9296], ["H", "4a", 0.2608, 0.3113, 0.1765], ["H", "4a", 0.2928, 0.0028, 0.9215], ["H", "4a", 0.3263, 0.2931, 0.4958], ["H", "4a", 0.4501, 0.0447, 0.1982], ["H", "4a", 0.487, 0.3042, 0.1774], ["B", "4a", 0.2122, 0.2232, 0.6964], ["N", "4a", 0.2002, 0.3742, 0.6595], ["N", "4a", 0.3008, 0.2062, 0.858], ["S", "4a", 0.4806, 0.2413, 0.6065], ["F", "4a", 0.1455, 0.1712, 0.7512], ["F", "4a", 0.2128, 0.1591, 0.5294]], "relaxed_in": "r²SCAN+rVV10", "starting_structure": "a measured one from the Crystallography Open Database"}, "values": {"gap_slope_with_pressure_meV_per_GPa": -74.1, "gap_slope_with_log_volume_eV": 0.78, "least_direct_gap_slope_with_log_volume_eV": 0.83, "hydrostatic_bulk_modulus_GPa": 10.6}, "ground_state": {"method": "r²SCAN+rVV10", "program": "dft", "energy_above_hull_meV_per_atom": 220, "band_gap_eV": 1.83, "magnetic_order": "none"}, "notes_on_the_results": {"notes": ["With 2% less and more volume (steps of 0.02 in ln V), and the shape and atoms relaxed, the pressure changes by +0.23 and −0.19 GPa, which is a bulk modulus of 10.6 GPa. Each 1% of volume changes a by 0.27%, b by 0.28% and c by 0.52%, and the angles too.", "The r²SCAN+rVV10 gap changes by −16 meV when squeezed and by +15 meV when stretched, so dE/d ln V is 0.78 eV and dE/dP is −74.1 meV per GPa.", "The least direct gap changes by −17 meV when squeezed and by +16 meV when stretched, so its dE/d ln V is 0.83 eV and its dE/dP is −78.4 meV per GPa.", "A slope of under 1 eV in the volume is within the method's error, so even its sign is unsure.", "The remaining notes are on the crystal's structure and ground state.", "Its volume ends 6% smaller than in the measured structure from which it began. The calculation leaves out thermal and zero-point expansion.", "In our tests on crystals of molecules, so narrow a gap in r²SCAN+rVV10 was typically 25 to 40% narrower than HSE06's, which may itself be too narrow."]}, "run_times": {"this_property": ["r²SCAN+rVV10 relaxation in a fixed cell, 9 runs (56 atoms, 75 k-points): from 36 s (1 step) to 3.6 min (9 steps) on 16 vCPUs, summing to 18 min.", "r²SCAN+rVV10 single point with band energies, 3 runs (56 atoms, 24 k-points, bands at 29 k-points): 16 to 44 s each on 16 vCPUs (Intel Xeon), summing to 85 s.", "Together these used 5.2 vCPU-hours."]}}